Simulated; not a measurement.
{"step": "CH2OH* → HCHO* + H*", "face": "Ni(111)", "about": "Part of a network of reactions for the thermal atomic layer deposition of Ni on itself. The slab was cut from the crystal at rev-vdW-DF2's lattice (a = 3.497 Å), and is 6.1 Å thick, with its lowest 50% of atoms held. It's a magnet in rev-vdW-DF2, with up to 0.7 μB on an atom, and the learned potentials that proposed its structures take no spin. In rev-vdW-DF2's tests of this slab with Cl, CO and an adatom, a finer k-mesh than the energies' moved an energy of adsorption by up to 0.01 eV (0.8%), a wider cell (where the site was the same) by 0.007 eV (0.4%), and more held layers by 0.01 eV (0.6%), where the percentages are of those energies' mean size. r²SCAN+rVV10 makes the clean slab a stronger magnet than rev-vdW-DF2 does (0.81 μB an atom against 0.65), and can stand apart on it: counted from CH₄ and H₂, it puts a C atom 0.48 eV higher, against at most 0.13 on the pure metals without spin.", "method": "Plane-wave PAW DFT in our DFT code. rev-vdW-DF2 made the structures and vibrations, from starts that learned potentials proposed, and r²SCAN+rVV10, optB88-vdW and RPBE are single points on those structures. optB88-vdW is close kin to rev-vdW-DF2, so their agreement shows little, and RPBE has no dispersion, so it binds large fragments too weakly. A star marks what is adsorbed. Each fragment is alone in its cell on a clean face, where a film that grows is crowded and rough. Energies are electronic, with no zero-point energy unless they say so. The slab is Ni64, with its lowest 32 atoms held, in a cell of 0.85 nm² by 22.5 Å, with a dipole correction. Its k-mesh is 2×2 shifted for structures and 3×3 shifted for energies, which are extrapolated from a Gaussian smearing of 0.2 eV. Each energy had a search for lower electronic states. rev-vdW-DF2's also tested for a magnet, and the other methods have spin only where it found one. Wavenumbers are with the slab held still, so by the reduced mass the stretch of a bond to one of its atoms is too low, by up to about half where that atom is much the lighter. Reactants and products are each at their lowest found, and apart, from runs that aren't among those timed here. Atoms count as bonded within 1.22 times the sum of their covalent radii plus 0.1 Å, and hollows of different stacking aren't told apart.", "search": "The learned potential PET-MAD began 18 scans and 40 guesses with the bonds half made, and refined the lowest, which it also tried at 24 other places. Another learned potential climbed from 32 copies of the lowest tops. DFT tried 2 of the lowest paths, and a lower one may exist. Moves between sites and conformers are taken to be faster than the step. One calculator jumped between all these structures, which is the likely cause of any warning on its trajectory's energy.", "known_errors": ["Against 15 barriers of small molecules on Ru, Rh, Ir and NiAl, derived from measurements (three are those of functionals that match molecular beams, one of them RPBE), the mean absolute error was 0.41 eV (46% of the mean size) in rev-vdW-DF2, 0.50 (55%) in r²SCAN+rVV10, 0.35 (39%) in optB88-vdW and 0.16 (18%) in RPBE. On average rev-vdW-DF2 put the 7 from the gas 0.56 eV (77%) too low, the 5 splittings on the surface 0.29 eV (31%) too low and the 3 recombinations 0.28 eV (22%) too high. In rev-vdW-DF2, 29 differences between them of over 0.2 eV (0.87 on average) were 58% off, and 86% had the right sign. So rev-vdW-DF2 missed our pass mark (0.2 eV and 25%, with differences under 50% off and 85% right in sign). RPBE met it. Trends between faces are barely tested. No measured case had a halogen, a precursor or a large ligand, or was on Mo or a silicide.", "A random 162 steps were searched again on PET-MAD alone, about three times as hard and from another seed. In rev-vdW-DF2 its top was over 0.1 eV lower (about 14% of a typical barrier) in 24, and that much higher in 11. Only 10 of the lower ones were converged saddles that lead to the products, and those were at most 0.5 eV lower.", "As a test of the program alone, VASP made r²SCAN+rVV10 single points on the same structures for 1099 steps of smaller fragments without spin. Its barriers differed from our DFT code's by a mean 0.004 eV (0.6% of their mean size), and by at most 0.03."], "outcome": "The top is a saddle that was converged on DFT's forces, with a negative curvature along its mode. DFT relaxations from its two sides gave the structures before and after it. Those could stop at 0.05 eV/Å, so either may be a shelf and no true minimum.", "top_above_the_reactants_eV": {"rev-vdW-DF2": 0.68, "r²SCAN+rVV10": 0.81, "optB88-vdW": 0.73, "RPBE": 0.75, "range": "0.13 eV, 18% of their mean size (0.13 eV without RPBE)"}, "reaction_energy_eV": {"rev-vdW-DF2": -0.41, "r²SCAN+rVV10": -0.45, "optB88-vdW": -0.44, "RPBE": -0.33, "range": "0.12 eV, 29% of their mean size (0.04 eV without RPBE)", "signs": "agree"}, "rates": {"about": "By transition-state theory, at kT/h over the highest in free energy of the top and the two sides, with no tunnelling, diffusion or count of equivalent paths. Where two fragments meet, a constant is per site, and is to be multiplied by both coverages. The adsorbate's atoms vibrate harmonically on a rigid slab, with imaginary modes and those under 50 cm⁻¹ raised to that, which understates the entropy of what is loosely bound.", "°C": [200, 300, 400], "forward": {"rev-vdW-DF2_zero_point_change_to_the_top_eV": -0.23, "rev-vdW-DF2_prefactor_over_the_top_at_300_°C_per_s": "8.8e+12", "log10_rate_constant_per_s": {"rev-vdW-DF2": [8.0, 9.0, 9.6], "r²SCAN+rVV10": [6.6, 7.8, 8.6], "optB88-vdW": [7.5, 8.5, 9.2], "RPBE": [7.3, 8.4, 9.1], "range": [1.4, 1.2, 1.0], "range_without_RPBE": [1.4, 1.2, 1.0]}}, "backward": {"rev-vdW-DF2_zero_point_change_to_the_top_eV": -0.13, "rev-vdW-DF2_prefactor_over_the_top_at_300_°C_per_s": "2.1e+13", "log10_rate_constant_per_s": {"rev-vdW-DF2": [3.0, 4.9, 6.2], "r²SCAN+rVV10": [1.2, 3.4, 5.0], "optB88-vdW": [2.1, 4.2, 5.6], "RPBE": [3.1, 5.0, 6.3], "range": [1.9, 1.6, 1.3], "range_without_RPBE": [1.8, 1.5, 1.2]}}}, "in_rev-vdW-DF2": {"apart": {"CH2OH*": "C to 2 Ni; O to 1 Ni", "HCHO*": "C to 1 Ni; O to 2 Ni", "H*": "H to 3 Ni"}, "along_the_path": {"before": {"eV_against_the_top_on_the_structures_mesh": -0.68, "parting_O4–H5_Å": 0.98, "bonded": "C to 2 Ni; O to 1 Ni"}, "top": {"eV_against_the_top_on_the_structures_mesh": 0.0, "parting_O4–H5_Å": 1.39, "bonded": "C to 2 Ni; O to 1 Ni; H to 2 Ni"}, "after": {"eV_against_the_top_on_the_structures_mesh": -1.05, "parting_O4–H5_Å": 2.8, "bonded": "C to 1 Ni; O to 2 Ni; H to 3 Ni"}}, "at_the_top": {"bonds_to_the_slab_Å": {"C1–Ni(s)": [2.08, 2.12], "O4–Ni(s)": [1.98], "H5–Ni(s)": [1.74, 1.79]}, "own_bonds_Å": {"C1–H2": 1.11, "C1–H3": 1.13, "C1–O4": 1.37}, "bader_charge_e": -0.39, "bader_charges_e": {"C1": 0.28, "H2": 0.07, "H3": 0.04, "O4": -0.93, "H5": 0.15}, "work_function_eV": {"clean": 5.33, "with_it": 5.13}, "d_band_centre_of_the_bonded_atoms_when_clean_eV": -1.46, "moment_of_the_cell_μB": {"clean": 41.45, "with_it": 40.43}, "largest_move_of_a_slab_atom_Å": 0.1, "wavenumbers_cm-1": "1187i 124 171 256 306 328 360 632 949 1005 1099 1120 1307 2618 2825", "structure_Å": "C1 0.00 0.00 1.70; H2 0.84 0.55 2.19; H3 0.06 -1.09 1.99; O4 -1.22 0.58 1.98; H5 -2.17 -0.14 1.26; Ni(s) 1.08 0.86 0.10; Ni(s) -0.10 -1.28 0.06; Ni(s) -1.40 0.93 0.04; Ni(s) -2.65 -1.26 0.02"}}, "run_times": ["a search for a fragment's poses with the learned potential PET-MAD (69 atoms): 160 s on 16 vCPUs (Intel Xeon).", "a search for a step's saddles with the learned potential PET-MAD (69 atoms): 788 s on 16 vCPUs (AMD EPYC).", "rev-vdW-DF2 search for a saddle and its ends in our DFT code, with the learned potential PET-MAD choosing the steps (69 atoms): 1,378 s on 16 vCPUs (Intel Xeon).", "rev-vdW-DF2 relaxation of a slab in our DFT code (64 atoms): 78 s on 16 vCPUs (AMD EPYC).", "rev-vdW-DF2 single point on a slab in our DFT code, with a search for lower electronic states, 3 runs (64 to 69 atoms): 145 to 212 s each on 16 vCPUs (AMD EPYC, Intel Xeon).", "r²SCAN+rVV10 single point on a slab in our DFT code, with a search for lower electronic states, 2 runs (64 to 69 atoms): 550 to 1,366 s each on 16 vCPUs (Intel Xeon).", "optB88-vdW single point on a slab in our DFT code, with a search for lower electronic states, 2 runs (64 to 69 atoms): 144 to 158 s each on 16 vCPUs (AMD EPYC).", "RPBE single point on a slab in our DFT code, with a search for lower electronic states, 2 runs (64 to 69 atoms): 316 to 366 s each on 16 vCPUs (Intel Xeon).", "searches for saddles and their ends with a learned potential, and not DFT (69 atoms): 17 s on one shared H100.", "rev-vdW-DF2 force constants of an adsorbate by finite differences in our DFT code (69 atoms): 481 s on 16 vCPUs (AMD EPYC)."]}